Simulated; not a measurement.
{"step": "Si2H6* + Br* → SiH3SiH2* + HBr*", "face": "W(110)", "about": "Part of a network of reactions for the thermal atomic layer deposition of W on itself. The slab was cut from the crystal at rev-vdW-DF2's lattice (a = 3.172 Å), and is 6.7 Å thick, with its lowest 50% of atoms held. In rev-vdW-DF2's tests of this slab with Cl, CO and an adatom, a finer k-mesh than the energies' moved an energy of adsorption by up to 0.04 eV (2.1%), a wider cell (where the site was the same) by 0.010 eV (0.5%), and more held layers by 0.02 eV (0.8%), where the percentages are of those energies' mean size.", "method": "Plane-wave PAW DFT in our DFT code. rev-vdW-DF2 made the structures and vibrations, from starts that learned potentials proposed, and r²SCAN+rVV10, optB88-vdW and RPBE are single points on those structures. optB88-vdW is close kin to rev-vdW-DF2, so their agreement shows little, and RPBE has no dispersion, so it binds large fragments too weakly. A star marks what is adsorbed. Each fragment is alone in its cell on a clean face, where a film that grows is crowded and rough. Energies are electronic, with no zero-point energy unless they say so. The slab is W64, with its lowest 32 atoms held, in a cell of 1.14 nm² by 25 Å, with a dipole correction. Its k-mesh is 3×3 for structures and 3×3 for energies, which are extrapolated from a Gaussian smearing of 0.2 eV. Each energy had a search for lower electronic states. rev-vdW-DF2's also tested for a magnet, and the other methods have spin only where it found one. Reactants and products are each at their lowest found, and apart, from runs that aren't among those timed here. For a metal complex that any cycle doses, a whole silane, H2, O2, O3 and N2O, that is only among the forms in which it lands from the gas.", "search": "The learned potential PET-MAD began 36 scans and 80 guesses with the bonds half made, and refined the lowest.", "known_errors": ["Against 9 binding energies of H, O and small molecules on Ru, Rh and Ir, derived from measurements, the mean absolute error was 0.33 eV (29% of the mean size) in rev-vdW-DF2, 0.49 (43%) in r²SCAN+rVV10, 0.33 (29%) in optB88-vdW and 0.29 (25%) in RPBE. In rev-vdW-DF2, all of them were too strong. RPBE's error is mostly that of NH₃ and two alkanes, which it binds too weakly or not at all. In rev-vdW-DF2, 7 differences between them of over 0.2 eV (0.61 on average) were 25% off, and 100% had the right sign. So rev-vdW-DF2 missed our pass mark (0.2 eV and 25%, with differences under 50% off and 85% right in sign). Trends between faces are barely tested. No measured case had a halogen, a precursor or a large ligand, or was on Mo or a compound.", "A random 162 steps were searched again on PET-MAD alone, about three times as hard and from another seed. In rev-vdW-DF2 its top was over 0.1 eV lower (about 14% of a typical barrier) in 24, and that much higher in 11. Only 10 of the lower ones were converged saddles that lead to the products, and those were at most 0.5 eV lower.", "As a test of the program alone, VASP made r²SCAN+rVV10 single points on the same structures for 1099 steps of smaller fragments without spin. Its barriers differed from our DFT code's by a mean 0.004 eV (0.6% of their mean size), and by at most 0.03."], "outcome": "Its barrier is unknown, which doesn't show that the step is slow. The search with the potential found no path from these reactants to these products.", "reaction_energy_eV": {"rev-vdW-DF2": 2.21, "r²SCAN+rVV10": 2.43, "optB88-vdW": 2.16, "RPBE": 2.04, "range": "0.39 eV, 18% of their mean size (0.27 eV without RPBE)", "signs": "agree"}, "run_times": ["a search for a fragment's poses with the learned potential PET-MAD (72 atoms): 340 s on 16 vCPUs (Intel Xeon).", "a search for a step's saddles with the learned potential PET-MAD (73 atoms): 640 s on 16 vCPUs (AMD EPYC)."]}